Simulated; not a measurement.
{"formula": "ScMg2In3", "space_group": "P-1", "property": "plasma frequency and Fermi velocity", "method": {"name": "r²SCAN", "program": "The DFT code and BoltzTraP2 26.3.1", "known_error": "In our tests on 28 metals, its plasma frequencies missed the measured ones by 13% in the median and were mostly too high, most of all in the magnets Fe and FeSn, at 1.7 and 2.6 times the measured."}, "notes": ["The sums over the Fermi surface are at 300 K, without spin–orbit coupling. The plasma frequency is Drude's, unscreened. All electrons are taken to have one mean free path λ, which isn't calculated. Correlations that make electrons heavier are left out."], "caution": "Some of these results are doubtful; see the notes after them.", "structure": {"cell": {"a": 6.002, "b": 6.291, "c": 7.745, "alpha": 91.44, "beta": 104.75, "gamma": 104.03}, "sites": [["Sc", "2i", 0.2302, 0.3001, 0.0223], ["Mg", "2i", 0.3754, 0.3507, 0.641], ["Mg", "2i", 0.3886, 0.8496, 0.6415], ["In", "2i", 0.0703, 0.0115, 0.312], ["In", "2i", 0.0713, 0.5229, 0.3149], ["In", "2i", 0.3095, 0.8044, 0.0237]], "relaxed_in": "r²SCAN", "starting_structure": "a calculated one from the Alexandria database"}, "values": {"plasma_frequency_eV": 4.28, "rms_fermi_velocity_1e5_m_per_s": 5.73, "resistivity_times_mean_free_path_1e-16_ohm_m2": 16.6, "lowest_plasma_frequency_eV": 3.58, "highest_plasma_frequency_eV": 4.84, "resistivity_times_mean_free_path_along_best_axis_1e-16_ohm_m2": 13.4, "resistivity_times_mean_free_path_along_worst_axis_1e-16_ohm_m2": 21.8}, "ground_state": {"method": "r²SCAN", "program": "dft", "energy_above_hull_meV_per_atom": 87, "magnetic_order": "none"}, "notes_on_the_results": {"notes": ["The plasma frequency is 4.84 eV at 18° from the normal to the ac plane, 4.31 at 16° from [1−1−1] and 3.58 at 12° from [101], with a root mean square of 4.28. On their own k-mesh, these sums have 0.49 states per eV and atom at the Fermi level.", "The resistivity times λ is 13.4 × 10⁻¹⁶ Ω m² at 19° from the normal to the ac plane, 16.6 at 12° from [1−1−1] and 21.8 at 15° from [101], with a harmonic mean of 16.6.", "A check of the slopes at some points suggests that the interpolation makes the plasma frequency about 5% too low."]}, "run_times": {"this_property": ["r²SCAN single point with band energies, 13 runs (12 atoms, 196 k-points): from 10 s (bands at 146 k-points) to 1.7 min (bands at 2,067 k-points) on 16 vCPUs, summing to 11 min.", "BoltzTraP2, band interpolation and Boltzmann transport, 3 runs (12 atoms, 7 bands): from 3 s (146 irreducible k-points) to 7 s (1,126 irreducible k-points) on 4 vCPUs (AMD EPYC), summing to 14 s.", "BoltzTraP2, band interpolation and Boltzmann transport, 2 runs (12 atoms, 7 bands): 58 s (3,188 irreducible k-points) and 2.9 min (8,266 irreducible k-points) on 32 vCPUs (AMD EPYC).", "Together these used 5.1 vCPU-hours."]}}